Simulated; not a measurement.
{"formula": "SrIr2Al2", "space_group": "P4/nmm", "property": "Mössbauer parameters", "of": {"nucleus": "193Ir"}, "method": {"name": "r²SCAN", "program": "dft", "known_error": "These runs use's own PAW data, which differ from the ground state's."}, "notes": ["Spin–orbit coupling is left out, which can move the gradients at and beside Ir. In our tests it moved some heavy elements' by next to nothing, and Bi's in Bi₂Se₃ by over half."], "structure": {"origin_choice": 2, "cell": {"a": 4.306, "c": 10.224}, "sites": [["Sr", "2c", 0.25, 0.25, 0.2412], ["Ir", "2a", 0.75, 0.25, 0], ["Ir", "2c", 0.25, 0.25, 0.6275], ["Al", "2b", 0.75, 0.25, 0.5], ["Al", "2c", 0.25, 0.25, 0.881]], "relaxed_in": "r²SCAN", "starting_structure": "a calculated one from the Open Quantum Materials Database"}, "values": {"sites": {"Ir1": {"isomer_shift_mm_per_s": 0.43, "quadrupole_splitting_mm_per_s": 4.74, "Vzz_1e21_V_per_m2": 30.7, "asymmetry": 0, "Vzz_axis": "along c"}, "Ir2": {"isomer_shift_mm_per_s": 1.75, "quadrupole_splitting_mm_per_s": -1.43, "Vzz_1e21_V_per_m2": -9.29, "asymmetry": 0, "Vzz_axis": "along c (towards a neighbouring Al)"}}, "mean_isomer_shift_mm_per_s": 1.09}, "ground_state": {"method": "r²SCAN", "program": "dft", "energy_above_hull_meV_per_atom": null, "magnetic_order": "none"}, "notes_on_the_results": {"notes": ["The parameters are for atoms at rest. Velocities are for the γ ray of 73 keV. The splitting has the sign of eQVzz, for the ground level's tabulated quadrupole moment Q of +751 mb (Stone, IAEA, INDC(NDS)-0833, 2021). A site's number counts its element's sites in the structure's order.", "By Löwdin's projections in the DFT code, Ir1's d orbitals hold 8.23 electrons, and dxy + dx²−y² − (dxz + dyz)/2 − dz² is −0.19, with z along the axis of Vzz; Ir2's d orbitals hold 8.32 electrons, and dxy + dx²−y² − (dxz + dyz)/2 − dz² is +0.02, with z along the axis of Vzz. These counts move charge from anions to cations, so they compare only between sites with like neighbours, and to about 0.03 electron. A positive imbalance makes Vzz more positive, but uneven p orbitals, which aren't counted, often outweigh it.", "The isomer shift is against Ir metal, from the density at the nucleus by a straight line that is fitted to the measured shifts of 7 sites. So few sites make the known error itself unsure, and five of them are complex ions, which we calculated in salts of our own choice.", "The remaining notes are on the crystal's structure and ground state.", "We don't give the energy above the hull, which is in doubt."]}, "run_times": {"this_property": ["r²SCAN single point with electric field gradients (10 atoms, 2,048 k-points): 88 s on 4 vCPUs (Intel Xeon).", "r²SCAN single point with electric field gradients on a coarser k-mesh as a check (10 atoms, 968 k-points): 18 s on 4 vCPUs (Intel Xeon).", "r²SCAN single point (10 atoms, 486 k-points): 17 s on 4 vCPUs (AMD EPYC).", "Together these used 8.2 vCPU-minutes."]}}